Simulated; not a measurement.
{"formula": "La2UN4", "space_group": "Pbam", "property": "band gap", "method": {"name": "HSE06, without phonons or spin–orbit coupling, but for the values that name the coupling", "program": "dft", "known_error": "In our three tests on gaps that end in an empty f level, HSE06 without spin–orbit coupling lay 0 to 1.1 eV above the measured optical gap."}, "notes": ["HSE06's band edges were sought on its k-mesh, at points where the ground state's bands lie at or near their edges, and where its own levels pointed to a narrower gap. So a place that symmetry doesn't fix is usually taken from those bands, and is only rough.", "The change that spin–orbit coupling makes to the gap is from HSE06 made self-consistent with it.", "Coordinates of k are in the reciprocal axes of the conventional cell.", "The remaining notes are on the crystal's structure and ground state.", "In our tests against measurement, r²SCAN bound U₂N₃ too strongly, by 0.12 to 0.15 eV per atom, though it had UN's formation energy right."], "structure": {"cell": {"a": 6.101, "b": 10.263, "c": 3.622}, "sites": [["La", "4g", 0.0622, 0.3235, 0], ["U", "2b", 0, 0, 0.5], ["N", "4g", 0.2204, 0.0434, 0], ["N", "4h", 0.1373, 0.8168, 0.5]], "relaxed_in": "r²SCAN", "starting_structure": "a calculated one from the Alexandria database"}, "values": {"band_gap_eV": 2.24, "gap_type": "indirect", "valence_top_at": "zone-boundary point k = (0, 0.5, 0.5)", "conduction_bottom_at": "near k = (0.33, 0, 0)", "least_direct_gap_eV": 2.72, "least_direct_gap_at": "Γ", "band_gap_with_spin_orbit_eV": 2.17, "least_direct_gap_with_spin_orbit_eV": 2.49}, "ground_state": {"method": "r²SCAN", "program": "dft", "energy_above_hull_meV_per_atom": 0, "band_gap_eV": 1.4, "band_gap_with_spin_orbit_eV": 1.18, "magnetic_order": "none"}, "run_times": {"this_property": ["HSE06 single point with band energies, 2 runs (14 atoms): 62 s (30 k-points, bands at 3 k-points) and 4.1 min (72 k-points, bands at 9 k-points) on 16 vCPUs (AMD EPYC).", "HSE06+SOC single point with band energies (14 atoms, 30 k-points, bands at 3 k-points): 9.4 min on 16 vCPUs (AMD EPYC).", "Together these used 3.9 vCPU-hours."]}}